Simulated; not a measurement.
{"formula": "ZnInGaO4", "space_group": "R3m", "property": "point defect", "of": {"defect": "Au on Zn's site"}, "method": {"name": "HSE06 supercell at one k-point, with the atoms relaxed from where r²SCAN left them after a search in PBEsol, and corrected for its size, with r²SCAN's changes of energy in a larger supercell of 175 atoms", "program": "VASP 6.6.1, with our DFT code for the band gap and the permittivities, and pydefect 0.10.1 for the correction", "known_error": "Twelve levels of V to Ni in five semiconductors, none an oxide or halide, lay 0.2 eV too near the valence band on average and up to 0.75; those tests had no larger supercell, no relaxation in the hybrid and no 4d or 5d guest. This method failed a later check on impurities of many sorts, though it would have passed without the cases in Ge. It missed 11 of 52 measured levels, and we allowed at most a fifth. With each missed one put at a band edge, it was off by 17% of the gap on average, and a guess of mid-gap by 24%. That leaves out 54 more, which it hadn't settled or hadn't been run for. Of the 33 in hosts other than Ge it missed 2, and was off by 9%, against that guess's 24%."}, "notes": ["Charges from +3 to −1 were calculated, in a supercell of 63 atoms whose images lie 9.9 Å apart. There, at one mean-value k-point, away from Γ, VASP relaxed 24 defect structures with PBEsol, and then, with r²SCAN, the best at each charge that the defect held. A relaxation stops, often at its first step in the second functional, once it is predicted to gain under 4 meV more in the first or 8 meV in the second, and that gain is counted. One that runs out of steps may have up to 50 meV left. The size correction (after Kumagai and Oba) uses a static permittivity of 9.4 to 13.0 by axis.", "Where Au has a partly filled d or f shell, its levels are less sure, since its starting structures and spins come from semilocal functionals, and a hybrid too can misplace such a shell.", "Each charge's spin was chosen at a k-point that splits degenerate levels, and in PBEsol unless another came close there, so a higher one may be the true one. Only the nearest neighbours are listed, so longer bonds may be left out.", "Spin–orbit coupling is left out, though it is strong in the 5d shell of Au, so any level or spin that involves that shell is less sure.", "The remaining notes are on the crystal's structure and ground state.", "The gap of an oxide of Zn, Cd, In or tetravalent Sn in r²SCAN is often half the real one."], "caution": "Some of these results are doubtful; see the notes after them.", "values": {"host_band_gap_eV": 3.03, "stable_charges": [2, 1, 0, -1], "transition_levels": [{"charges": "+2/+1", "above_valence_band_eV": 0.37, "below_conduction_band_eV": 2.66}, {"charges": "+1/0", "above_valence_band_eV": 1.94, "below_conduction_band_eV": 1.09}, {"charges": "0/-1", "above_valence_band_eV": 2.41, "below_conduction_band_eV": 0.62}], "capture_of_a_carrier": {"charge_before": 0, "captures": "hole", "zero_phonon_line_eV": 1.94, "relaxation_energy_eV": 1.08, "mean_phonon_energy_meV": 53, "huang_rhys_factor": null, "classical_barrier_to_nonradiative_capture_eV": 0.17, "emission_peak_if_radiative_eV": 0.86, "emission_width_at_300_K_eV": 0.64}}, "structure": {"cell": {"a": 3.311, "c": 25.764}, "sites": [["Zn", "3a", 0, 0, 0], ["In", "3a", 0, 0, 0.2157], ["Ga", "3a", 0, 0, 0.4316], ["O", "3a", 0, 0, 0.0977], ["O", "3a", 0, 0, 0.3553], ["O", "3a", 0, 0, 0.5074], ["O", "3a", 0, 0, 0.9235]], "relaxed_in": "r²SCAN", "starting_structure": "a calculated one from the Materials Project"}, "ground_state": {"method": "r²SCAN", "program": "our DFT code", "energy_above_hull_meV_per_atom": 22, "magnetic_order": "none"}, "notes_on_the_results": {"notes": ["VASP then relaxed the perfect cell and five of the defect's structures in HSE06, on the same lattice. The perfect cell's atoms moved by up to 0.02 Å, which gained 0.02 eV, and the defect's structures were given the same moves beforehand. The valence-band top is the perfect cell's highest level, moved by r²SCAN's step from its k-point to the true top. The gap of 3.03 eV is HSE06's by our DFT code on r²SCAN's structure, plus the 0.02 eV by which relaxing widened it at the cell's k-point.", "With r²SCAN, VASP also relaxed the states that are stable or nearly so in a larger supercell, of 175 atoms whose images lie 12.8 Å apart, and corrected them likewise. That changed their energies by −0.01 eV at +2, −0.06 eV at +1, −0.04 eV at 0 and +0.07 eV at −1. HSE06 wasn't run in that cell, and its energies at those charges are given the same changes. A still larger cell might move a level by up to as much again, either way.", "As the Fermi level rises through the gap, the defect's charge goes from +2 to +1, then 0, then −1. (+2/+1) lies 0.37 eV above the valence-band top and 2.66 eV below the conduction-band bottom. (+1/0) lies 1.94 eV above the valence-band top and 1.09 eV below the conduction-band bottom. (0/−1) lies 2.41 eV above the valence-band top and 0.62 eV below the conduction-band bottom.", "Counting from the valence-band top, the study from r²SCAN's energies, in HSE06's gap of 3.01 eV on r²SCAN's structure, has (+2/+1) at 0.69 eV; (+1/0) at 2.04 eV; (0/−1) at 2.43 eV.", "At a charge of +1, it has 4 O at 2.02 Å, where Zn had 4 O at 1.99 Å (of which 1 O is now 2.48 Å away), and lies 0.4 Å off the site. At a charge of 0, with one unpaired electron and 55% of the atoms' spin on one Au, it has 5 O at 2.06 to 2.30 Å, where Zn had 4 O at 1.99 Å. At a charge of +2, with one unpaired electron and 75% of the atoms' spin on one O and one Au, it has 5 O at 1.99 to 2.25 Å, where Zn had 4 O at 1.99 Å, and lies 0.3 Å off the site. At a charge of −1, it has 2 O at 1.97 to 2.01 Å, where Zn had 4 O at 1.99 Å (of which 2 O are now 2.71 Å away), and lies 0.8 Å off the site.", "The defect's own relaxation in HSE06 gained 0.21 eV at +3, 0.08 eV at +2, 0.05 eV at +1, 0.03 eV at 0 and 0.04 eV at −1.", "At a charge of 0 the defect can capture a hole from the valence-band top, which frees 1.94 eV. The atoms then move, by 6.4 amu^½ Å in mass-weighted distance, and give 1.08 eV to phonons, so the emission peaks at 0.86 eV. Of that relaxation, 0.33 eV is the correction for the cell's size, mostly for the ions' polarisation beyond it. The motion and its forces are only those within the cell. By the forces that set off that motion, the phonons' mean energy is 53 meV, and so the Huang–Rhys factor is 20. That makes the band 0.56 eV wide at half its height in the cold, and 0.64 eV at 300 K. The two states' parabolas cross 0.17 eV up, which is the classical barrier to capture without light. Any error in HSE06's gap passes into these energies. Stiff modes rule the phonons' mean energy, and far softer ones the atoms' motion, so that Huang–Rhys factor can't be trusted. This isn't the light of a transition within Au's own d or f shells, which wasn't calculated. In our one test, HSE06 put the emission of C in GaN 0.6 eV too low.", "HSE06 often makes so wide a gap too narrow, by a few tenths of an eV or, in the widest, by over 2 eV, so levels may lie further from one edge or both than is given, and one just inside the true gap may be missed.", "The functionals r²SCAN, HSE06 and DD-RSH-CAM agree that this defect can turn positive (a donor level) or negative (an acceptor level), and that it is stable at a charge of +2, +1, 0 and −1. A level counts here however deep it is, and needn't dope the crystal. Further charges may be stable in DD-RSH-CAM. Of the levels that can be compared, (+2/+1) differs most: r²SCAN, HSE06 and DD-RSH-CAM put it 23%, 12% and 32% of the way up their gaps, and differ by 20% of the gap. These results aren't independent: each hybrid starts from r²SCAN's structures and spins and tries no other charge, and r²SCAN takes HSE06's band edges.", "Across a series of dopants on Zn's site in this crystal, r²SCAN, HSE06 and DD-RSH-CAM mostly agree on the trend of the levels that all three give as values. Among 15 dopants, 74 pairs of those levels have the same charges and lie at least 5% of the gap apart in some functional, and all three put 62 of these pairs in the same order. That leaves out any level that one of them doesn't settle, on which they may agree less. On whether a dopant can turn positive, negative, both or neither anywhere in the gap, they agree for 13 of the 15 whose stable charges all three give."]}, "run_times": {"this_property": ["Our DFT code, r²SCAN single point (7 atoms, 121 k-points): 4 s on 4 vCPUs (AMD EPYC).", "Our DFT code, HSE06 single point with band energies (7 atoms, 121 k-points, bands at 3 k-points): 31 s on 16 vCPUs (AMD EPYC).", "Our DFT code, r²SCAN single point with band energies (7 atoms, 432 k-points, bands at 4 k-points): 5 s on 4 vCPUs (AMD EPYC).", "Our DFT code, r²SCAN DFPT Γ-point phonons, permittivity and Born charges with their ground state (7 atoms, 256 k-points, further k-points of its own for the field's response): 15 s on 16 vCPUs (AMD EPYC).", "pydefect, finite-size charge corrections, 33 runs: 1 to 3 s each on 4 vCPUs, summing to 67 s.", "Its runs, timed or not, include those on the perfect crystal, and the semilocal search for the defect's structures."]}}